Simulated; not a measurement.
{"formula": "NaSmGeO4", "space_group": "Pnma", "property": "electric field gradients and quadrupole couplings", "method": {"name": "r²SCAN", "program": "our DFT code", "known_error": "In our tests on 74 crystals, 83 quadrupole couplings of various elements lay typically 10% from the measured ones, and within 25% four times in five, though small ones can be far off."}, "notes": ["The gradients are for atoms at rest. Vzz is the tensor's principal value of largest size. A coupling is the size of eQVzz/h, for the isotope's tabulated quadrupole moment Q (Stone, IAEA, INDC(NDS)-0833, 2021). A site's number counts its element's sites in the structure's order.", "Any hyperfine field from the 4f moments of Sm is left out.", "The remaining notes are on the crystal's structure and ground state.", "Sm is calculated as trivalent, with its 4f electrons held in the core, so their moment and levels are left out. Its PAW file is pslibrary's, regenerated with an added f projector that was set by agreement with VASP.", "Sm's empty 4f level may really lie below the conduction band, and narrow the gap.", "The gap in r²SCAN is usually too narrow, unless a real 4f level lies inside it."], "caution": "Some of these results are doubtful; see the notes after them.", "values": {"sites": {"Na": {"Vzz_1e21_V_per_m2": 1.16, "asymmetry": 0.3, "Vzz_axis": "at 75° to its shortest bond (to O)", "isotope": "23Na", "quadrupole_coupling_size_MHz": 2.92, "highest_NQR_line_MHz": 1.48}, "Sm": {"Vzz_1e21_V_per_m2": null}, "Ge": {"Vzz_1e21_V_per_m2": -6.21, "asymmetry": 0.97, "isotope": "73Ge", "quadrupole_coupling_size_MHz": 29.4, "highest_NQR_line_MHz": 4.51}, "O1": {"Vzz_1e21_V_per_m2": 8.93, "asymmetry": 0.01, "isotope": "17O", "quadrupole_coupling_size_MHz": 5.53, "highest_NQR_line_MHz": 1.66}, "O2": {"Vzz_1e21_V_per_m2": 9.32, "asymmetry": 0.08, "isotope": "17O", "quadrupole_coupling_size_MHz": 5.77, "highest_NQR_line_MHz": 1.73}, "O3": {"Vzz_1e21_V_per_m2": 7.38, "asymmetry": 0.04, "isotope": "17O", "quadrupole_coupling_size_MHz": 4.57, "highest_NQR_line_MHz": 1.37}}}, "structure": {"cell": {"a": 11.617, "b": 6.585, "c": 5.307}, "sites": [["Na", "4a", 0, 0, 0], ["Sm", "4c", 0.2214, 0.25, 0.5008], ["Ge", "4c", 0.4053, 0.25, 0.0615], ["O", "4c", 0.0444, 0.25, 0.3147], ["O", "4c", 0.393, 0.25, 0.7366], ["O", "8d", 0.1699, 0.5456, 0.7102]], "relaxed_in": "r²SCAN", "starting_structure": "a calculated one from the Materials Project"}, "ground_state": {"method": "r²SCAN", "program": "our DFT code", "energy_above_hull_meV_per_atom": 0, "magnetic_order_without_4f_moments": "none"}, "notes_on_the_results": {"notes": ["In 10²¹ V/m², Vzz comes out as +15.1 (asymmetry 0.36) at Sm. That isn't given as a value, since the 4f electrons are frozen as a round shell, which leaves out their own gradient.", "Where the asymmetry is near 1, Vzz's sign and axis say little."]}, "run_times": {"this_property": ["Our DFT code, r²SCAN single point with electric field gradients (28 atoms, 108 k-points): 12 s on 16 vCPUs (AMD EPYC)."]}}